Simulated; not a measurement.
{"formula": "Mg2Cd3TeS4", "space_group": "I-4m2", "property": "thermal expansion", "method": {"name": "the quasi-harmonic approximation to first order (Grüneisen's relation), by finite displacements in r²SCAN+rVV10", "program": "The DFT code for the forces and stresses, with our own scripts for the phonons and their sums", "known_error": "In our test of r²SCAN on 31 insulators without moments, mostly simple and all bonded in three dimensions, which left out unsettled results, the mean coefficient near 300 K was typically 9% from the measured one, and nine in ten were within 20%."}, "notes": ["Wavevectors q are in the reciprocal axes of the conventional cell.", "The values leave out spin–orbit coupling.", "The remaining notes are on the crystal's structure and ground state.", "The gap in r²SCAN+rVV10 is typically 20 to 30% too narrow, by our tests."], "caution": "Some of these results are doubtful; see the notes after them.", "structure": {"cell": {"a": 4.211, "c": 28.906}, "sites": [["Mg", "4e", 0, 0, 0.4066], ["Cd", "2a", 0, 0, 0], ["Cd", "4e", 0, 0, 0.1875], ["Te", "2c", 0, 0.5, 0.25], ["S", "4f", 0, 0.5, 0.0495], ["S", "4f", 0, 0.5, 0.6375]], "relaxed_in": "r²SCAN+rVV10", "starting_structure": "a calculated one, made by putting other elements into a structure from the Materials Project or the Crystallography Open Database and relaxing it with the learned potential PET-OMat"}, "values": {"mean_linear_expansion_at_300_K_1e-6_per_K": null}, "ground_state": {"method": "r²SCAN+rVV10", "program": "dft", "energy_above_hull_meV_per_atom": 51, "magnetic_order": "none"}, "notes_on_the_results": {"notes": ["The expansion isn't settled, since its modes vary too much over the zone: a set of wavevectors and a finer one give mean linear coefficients of 3.2 and 4.1 × 10⁻⁶/K, and differ by up to 8.0 along an axis. The numbers that follow may be far off, and aren't counted as results. The phonons are frozen waves at 2 special wavevectors, in supercells of up to 40 atoms, with the crystal pulled and pushed by up to 0.8%. As a check, a set that samples the zone more coarsely (3 special wavevectors, in supercells of up to 20 atoms) gives a mean coefficient of 3.2 × 10⁻⁶/K and a mean Grüneisen parameter of 0.36, both at 300 K. Along an axis the two sets' coefficients differ by up to 8.0 × 10⁻⁶/K. Both sets were chosen from the lattice alone, since none of the learned potentials could guide the choice.", "At 300 K the mean linear coefficient is 4.1 × 10⁻⁶/K: 4.0 across c and 4.3 along c. The mean coefficient is 3.0 at 200 K, 4.5 at 400 K, 4.8 at 500 K, 5.0 at 700 K, 5.1 at 1000 K and 5.1 at 1300 K, and averages 4.8 from 300 to 1000 K. The modes and the stiffness are kept as at 0 K, so above 300 K a real crystal's coefficient usually rises further than these do. At 100 K these wavevectors give −0.2, which may be far off, since they stand poorly for the lowest modes.", "At 300 K the coefficient is the mean Grüneisen parameter, 0.46, times the heat capacity, 1.48 J/(K cm³), over three times the bulk modulus, 55.4 GPa by Reuss's bound, all at the volume that zero-point motion gives at 0 K. The first two multiply to the thermal pressure coefficient, by which the pressure rises at fixed volume: 0.68 MPa/K. The full quasi-harmonic approximation, which lets the crystal soften as it swells and here, as a simplification, takes each frequency as a straight line in the strain, gives 4.2 × 10⁻⁶/K, and in insulators tends to overshoot.", "The lowest third of the modes, at 64 cm⁻¹ on average and with 64% of their kinetic energy on Cd, have a Grüneisen parameter of −1.03, and add −3.3 × 10⁻⁶/K to the mean coefficient. For the middle third (186 cm⁻¹, 41% on S) those are 1.03 and 3.1, and for the highest (309 cm⁻¹, 62% on S) 1.59 and 4.3. In the coarser set of wavevectors the parameters differ from these by up to 0.34, and the frequencies by up to 7%.", "Modes with a negative Grüneisen parameter, which stiffen as the crystal swells, take 3.7 × 10⁻⁶/K from the mean coefficient, which is 48% of what the rest adds. In the coarser set that share is 60%. They lie at 53 cm⁻¹ on average, with 59% of their kinetic energy on Cd.", "If the cell were held, the thermal pressure would grow by 0.70 across c and 0.65 along c, in MPa/K. The compliances that turn that into strain, at the volume of 0 K, are S₁₁ + S₁₂ = 23.8, S₁₃ = −19.5 and S₃₃ = 48.6 per TPa.", "Zero-point motion changes the static crystal's volume by +0.46%, and warming to 300 K by a further +0.11%, which makes 25.77 Å³ per atom. That takes the bulk modulus from the static crystal's 56.2 GPa to 55.2. The heat capacity at 300 K is 22.9 J/(K·mol of atoms) at constant volume, and 23.0 at constant pressure.", "The calculated modes' frequencies follow, in cm⁻¹ at the volume of 0 K, with each one's Grüneisen parameter under an even pressure in brackets. At q = (1/4, 0, 1/4), which stands for 50.0% of the zone: 24 (−3.26), 35 (−1.76), 36 (−2.02), 44 (−0.88), 46 (−0.90), 49 (−1.08), 71 (−0.35), 75 (0.29), 92 (−0.93), 94 (−0.85), 107 (0.66), 147 (0.38), 147 (1.57), 151 (0.60), 158 (1.13), 166 (1.39), 188 (1.08), 192 (1.11), 247 (1.87), 255 (1.33), 256 (1.77), 264 (1.17), 281 (1.35), 286 (1.42), 306 (1.30), 323 (1.30), 337 (2.14), 341 (2.10), 350 (1.66), 368 (1.51). At q = (1/2, 1/4, 1/4), which stands for 50.0% of the zone: 43 (−2.23), 45 (−1.84), 48 (−1.33), 56 (−1.70), 68 (−0.49), 74 (−0.52), 76 (−1.08), 78 (−0.77), 117 (0.45), 134 (−0.69), 139 (−0.42), 155 (1.34), 158 (1.26), 159 (1.82), 189 (0.94), 194 (0.99), 213 (0.86), 214 (0.86), 258 (1.67), 263 (1.54), 268 (1.32), 272 (1.28), 286 (1.37), 288 (1.47), 309 (1.82), 313 (1.87), 320 (1.82), 328 (1.64), 339 (1.93), 344 (1.83).", "In DFT the crystal has no imaginary mode at the wavevectors that were calculated for these numbers, at the volume that it has at rest. But in the learned potentials PET-OMAD, PET-MAD and PET-OMat, which relax the structure in place of DFT, the crystal has imaginary modes of 15i, 13i and 14i cm⁻¹ at rest or under a slight strain. None of the distortions that DFT tried, which a separate search in learned potentials chose and which were frozen in with nothing relaxed, lowers its energy by as much as 0.3 meV per atom. If it has a very soft mode after all, so few wavevectors miss what that adds. Left out are defects, melting and other changes of phase, and any anharmonicity beyond the modes' shift with strain.", "A separate calculation of its harmonic spectrum, by frozen waves, found no imaginary mode at its own wavevectors."]}, "run_times": {"this_property": ["The learned potential PET-OMAD, relaxation, and quasi-harmonic phonons in supercells (10-atom unit cell): 50 s on 4 vCPUs (Intel Xeon).", "The learned potential PET-MAD, relaxation, and quasi-harmonic phonons in supercells (10-atom unit cell): 62 s on 4 vCPUs (Intel Xeon).", "The learned potential PET-OMat, relaxation, and quasi-harmonic phonons in supercells (10-atom unit cell): 50 s on 4 vCPUs (Intel Xeon).", "The learned potential PET-MAD, search for soft phonons and shears in small supercells, with nothing relaxed (10-atom unit cell, 4 irreducible q-points): 39 s on 4 vCPUs (Intel Xeon).", "The learned potential PET-OMat, search for soft phonons and shears in small supercells, with nothing relaxed (10-atom unit cell, 4 irreducible q-points): 35 s on 4 vCPUs (Intel Xeon).", "r²SCAN+rVV10 single point, 2 runs: 26 s (10 atoms, 243 k-points) and 45 s (20 atoms, 98 k-points) on 4 vCPUs.", "r²SCAN+rVV10 single point (20 atoms, 80 k-points): 18 s on 16 vCPUs (AMD EPYC).", "r²SCAN+rVV10 single point, 335 runs: from 11 s (20 atoms, 48 k-points) to 80 s (40 atoms, 24 k-points) on 16 vCPUs, summing to 3.3 h.", "r²SCAN+rVV10 single point, 19 runs (10 atoms): from 15 s (128 k-points) to 28 s (243 k-points) on 4 vCPUs, summing to 5.6 min.", "Together these used 53 vCPU-hours."]}}